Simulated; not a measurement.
{"material": "amorphous SiO₂", "defect": "In in place of Si", "method": "These results are calculated by density functional theory, in the hybrid HSE06 unless a key names another functional. The film is modelled by 6 periodic cells, with no surface, which were chosen from 12 for a low energy, a wide gap and few dangling bonds. First the learned potential PET-MAD-S 1.6 quenched them from the melt at about 80 K/ps, with springs to keep hot anions from pairing. r²SCAN then aged each by keeping whichever of over 100 local disturbances lowered it, and r²SCAN+rVV10 relaxed it to zero stress. Plain r²SCAN then relaxed its atoms once more. Each site is a random Si atom of a cell. The film only relaxes about the defect, and isn't melted or annealed with it, so an impurity that was there during growth may be bonded otherwise. Our plane-wave PAW DFT code relaxed each charge at fixed volume and spin, first in r²SCAN (500 eV) from distorted starts and from the neighbouring charges' structures, and then in HSE06 (450 eV) from the best of those, at the k-point (¼, ¼, ¼), with Γ too for the band edges. Spin–orbit coupling and zero-point motion are left out. Charged cells have Kumagai and Oba's correction, and vertical levels that of Gake et al., both in our own code, with the film's dielectric constants from perturbation theory in r²SCAN, at Γ in one to three of its cells.", "known_error": "In our tests, mostly on vacancies, H and main-group guests in oxides and nitrides, a site's thermodynamic level in HSE06 moved by 0.05 eV in VASP at the same structures (root mean square), by 0.2 in a cell four times as large, and by 0.2 with 60% more starts, which moved a mean of six sites by 0.1. Most hardly moved, and a few by 1 eV or more. Those starts moved HSE06's vertical levels by 0.4 eV, and formation energies in both HSE06 and r²SCAN by 0.2, apart from two sites in Si₃N₄. Where we compared them, HSE06's gaps of such cells lay from about 1.5 eV under measured ones (SiO₂ and AlN) to about 1 over (Nb₂O₅), so whether a level near an edge is in a real film's gap isn't settled.", "check_against_measurements": "In HSE06, eleven vertical levels in amorphous oxides were 0.9 eV from measured absorption, photoemission and detrapping energies (root mean square), which misses our bar of 0.6, though an absorption also has the attraction that these leave out. The error in a change was 1.2 eV, against 2.1 for predicting none. HSE06's thermodynamic levels in two silicate glasses failed against redox potentials in melts: under 80% of pairs were in order, and changes were worse than predicting none. A melt compensates each charge and these cells don't, and the errors follow the defect's charge, by about 1 eV for each unit.", "warnings": ["Some of these results are doubtful; see the notes after them."], "definitions": "A level is the Fermi level at which two relaxed charges are equal in energy, whatever barrier lies between them. A vertical level keeps the atoms of its first charge, and has no attraction between electron and hole. Each method's edges are its own highest filled and lowest empty levels of the same cell with nothing added. They can be tail states, and they and the film's own traps can lie on the miscoordinated atoms that a fast quench leaves. U is the level at which a charge gains an electron less that at which it loses one. It is given only at sites where every carrier is on or beside the defect, and the spin on the In changes in both steps with no bond between anions made or broken, so its mean needn't be the difference of the mean levels. A carrier counts as spread if under about half of it lies in a sphere of 15 atoms' volume. So small a cell can't hold a shallow, hydrogen-like state. A state with no unpaired electron is spin-restricted. Each method has its own state of each charge, which is the lowest that it found, except that one with a spread carrier has to be 0.7 eV lower to count, and one with a carrier trapped elsewhere 0.5 eV. Charges that weren't tried can be lower, as the film itself can trap further carriers. A bond is any contact within 0.45 Å of the covalent radii's sum that no third atom bridges at over 80°. Formation energies have the Fermi level at the method's own valence edge, and exchange atoms with tetragonal In and Si. They leave out what the glass itself gained, where undoing the defect shows a gain. If the In held all the change, its formal valence would be the charge plus 4. An atom's spin or share is that in its Voronoi cell.", "charges_tried": ["0", "−1", "−2"], "charges_left_out_as_too_large_for_the_cell": ["−3"], "site": "3 of 6", "place_angstrom": [2.87, 6.34, 7.09], "bonds_of_the_Si_that_was_there_in_r2scan": "O at 1.59, O at 1.61, O at 1.62, O at 1.62 Å", "the_host_cells_atoms_by_number_of_bonds_in_r2scan": {"O": {"2": 72}, "Si": {"4": 36}}, "structure_before_relaxing_made_from_the_r2scan_host": {"lattice_angstrom": [[11.573, 0.278, -0.173], [0.278, 11.647, -0.398], [-0.173, -0.398, 12.012]], "positions_angstrom": {"O1": [11.55, 1.8, 0.83], "O2": [6.22, 11.76, 7.34], "O3": [9.06, 4.94, 7.55], "O4": [9.46, 1.67, 4.5], "O5": [2.82, 9.29, 10.07], "O6": [7.83, 0.16, 9.58], "O7": [5.97, 9.45, 3.18], "O8": [5.04, 8.09, 9.3], "O9": [9.36, 8.62, 0.98], "O10": [10.92, 0.62, 6.37], "O11": [7.13, 5.08, 9.16], "O12": [0.29, 8.32, 0.13], "O13": [6.18, 2.17, 6.28], "O14": [11.46, 4.52, 8.47], "O15": [6.84, 6.25, 6.73], "O16": [9.42, 6.23, 2.07], "O17": [9.95, 2.42, 8.13], "O18": [7.97, 3.73, 5.26], "O19": [4.25, 6.67, 6.3], "O20": [4.4, 7.66, 2.12], "O21": [3.64, 11.32, 11.55], "O22": [7.16, 9.54, 8.37], "O23": [1.06, 10.72, 11.32], "O24": [9.03, 8.34, 3.58], "O25": [0.81, 1.28, 8.5], "O26": [10.84, 4.31, 1.14], "O27": [2.21, 3.88, 9.85], "O28": [11.27, 8.5, 5.04], "O29": [9.69, 3.98, 3.41], "O30": [7.28, 8.12, 10.61], "O31": [9.84, 0.25, 11.17], "O32": [7.1, 7.46, 2.0], "O33": [9.38, 9.54, 9.69], "O34": [6.67, 11.41, 4.75], "O35": [1.03, 6.26, 1.43], "O36": [5.77, 2.05, 1.22], "O37": [2.91, 9.65, 0.79], "O38": [0.55, 5.64, 10.83], "O39": [10.62, 11.47, 8.32], "O40": [3.7, 2.53, 2.79], "O41": [3.81, 9.52, 7.5], "O42": [4.88, 0.26, 3.14], "O43": [10.87, 10.9, 0.81], "O44": [11.3, 9.16, 2.58], "O45": [2.97, 0.24, 9.46], "O46": [2.83, 4.79, 7.46], "O47": [3.2, 2.32, 7.94], "O48": [2.83, 7.27, -0.07], "O49": [8.33, 0.5, 6.56], "O50": [5.54, 6.06, 10.92], "O51": [5.14, 8.74, -0.09], "O52": [2.07, 9.24, 5.57], "O53": [10.55, 3.68, 5.95], "O54": [6.18, 2.53, 3.71], "O55": [4.28, 10.4, 4.9], "O56": [2.76, 7.27, 8.41], "O57": [4.34, 1.89, 10.96], "O58": [8.51, 7.28, 8.47], "O59": [1.81, 7.33, 3.75], "O60": [1.57, 6.69, 6.22], "O61": [5.64, 11.17, 9.85], "O62": [9.91, 10.68, 4.3], "O63": [0.06, 3.0, 11.02], "O64": [4.72, 4.18, 9.17], "O65": [2.75, 4.99, 2.92], "O66": [5.87, 7.0, 4.3], "O67": [11.7, 5.56, 3.37], "O68": [1.82, 3.33, 1.11], "O69": [5.49, 4.56, 5.28], "O70": [2.43, 0.01, 6.89], "O71": [6.23, 3.59, 11.29], "O72": [4.28, 4.17, 0.85], "Si73": [10.28, 3.91, 7.55], "Si74": [9.55, 11.15, 9.48], "Si75": [2.54, 10.13, 11.44], "Si76": [1.23, 6.99, 0.02], "Si77": [10.85, 9.31, 1.02], "Si78": [2.36, 0.97, 8.18], "Si79": [3.82, 8.29, 0.74], "Si80": [5.73, 7.65, 10.69], "Si81": [1.28, 7.89, 5.18], "Si82": [9.57, 0.42, 5.51], "Si83": [10.37, 9.19, 3.91], "Si84": [8.11, 8.6, 9.3], "Si85": [7.85, 5.89, 7.96], "Si86": [3.59, 8.6, 8.82], "Si87": [5.63, 6.13, 5.65], "Si88": [6.75, 11.07, 8.69], "Si89": [8.7, 7.67, 2.13], "Si90": [5.91, 4.7, 10.13], "Si91": [0.65, 4.19, 10.08], "Si92": [5.47, 10.8, 3.89], "Si93": [10.89, 1.11, 7.92], "Si94": [5.82, 7.87, 2.92], "Si95": [3.24, 10.19, 6.12], "Si96": [6.72, 0.65, 6.44], "Si97": [4.03, 0.35, 10.66], "Si98": [0.32, 3.05, 0.6], "Si99": [9.45, 3.27, 4.8], "Si100": [10.43, 5.05, 2.49], "Si101": [5.29, 3.13, 0.09], "Si102": [1.47, 5.98, 2.95], "Si103": [3.26, 3.78, 8.63], "Si104": [3.12, 3.77, 1.92], "Si105": [5.14, 1.8, 2.71], "Si106": [6.44, 3.27, 5.12], "Si107": [11.2, 0.36, 0.21], "In108": [2.87, 6.34, 7.09]}}, "gap_in_hse06_ev": 7.48, "gap_in_r2scan_ev": 6.37, "levels": [{"charges": "0/−1", "above_valence_edge_in_hse06_ev": 1.81, "below_conduction_edge_in_hse06_ev": 5.67, "above_valence_edge_in_r2scan_ev": 1.1, "notes_on_hse06": ["Here the spin changes on the atoms beside the In, and hardly on the In itself."]}, {"charges": "−1/−2", "above_valence_edge_in_hse06_ev": 8.27, "below_conduction_edge_in_hse06_ev": -0.79, "above_valence_edge_in_r2scan_ev": 7.23, "notes_on_hse06": ["Here it lies above the conduction edge, so charge −2 is at best metastable."]}], "vertical_levels": [{"from_charge": "0", "to_charge": "−1", "above_valence_edge_in_hse06_ev": 3.8, "below_conduction_edge_in_hse06_ev": 3.68}, {"from_charge": "−1", "to_charge": "0", "above_valence_edge_in_hse06_ev": 0.67, "below_conduction_edge_in_hse06_ev": 6.81}, {"from_charge": "−2", "to_charge": "−1", "above_valence_edge_in_hse06_ev": 6.44, "below_conduction_edge_in_hse06_ev": 1.03}], "states_in_hse06": [{"charge": "0", "unpaired_electrons": 1, "carriers": "on or beside the defect", "lowest_of_the_charges_tried_at_fermi_levels": "below 1.81 eV", "formation_energy_in_r2scan_ev": 7.9, "bonds_of_the_added_In": "O at 1.94, O at 1.96, O at 2.01, O at 2.18 Å", "atoms_with_most_spin": [{"atom": "O56", "spin": 0.77, "from_the_added_atom_angstrom": 2.2, "bonds": "Si at 1.67, In at 2.18 Å"}, {"atom": "O60", "spin": 0.16, "from_the_added_atom_angstrom": 2.0, "bonds": "Si at 1.60, In at 2.01 Å"}], "other_minima": [{"uncorrected_energy_over_this_in_hse06_ev": 0.32, "unpaired_electrons": 1}], "unpaired_electrons_tried_in_either_method": [1], "starts": {"HSE06": 3, "r²SCAN": 10}, "largest_force_ev_per_angstrom": 0.019, "relaxed_positions_of_atoms_that_moved_over_0.15_angstrom": {"O4": [9.61, 1.77, 4.45], "O15": [7.05, 6.23, 6.6], "O18": [7.99, 3.62, 5.39], "O19": [4.55, 6.9, 6.06], "O21": [3.74, 11.2, 11.61], "O23": [1.13, 10.81, 11.43], "O24": [8.92, 8.48, 3.42], "O28": [11.04, 8.62, 5.04], "O29": [9.52, 4.13, 3.46], "O32": [7.11, 7.57, 1.76], "O35": [1.08, 6.42, 1.6], "O38": [0.56, 5.55, 10.99], "O41": [3.54, 9.37, 7.44], "O45": [2.94, 0.01, 9.55], "O46": [2.67, 4.24, 7.21], "O47": [3.38, 2.08, 8.23], "O49": [8.31, 0.61, 6.43], "O52": [1.86, 9.41, 5.43], "O56": [2.67, 7.15, 8.62], "O57": [4.19, 1.86, 11.01], "O59": [1.71, 7.13, 4.17], "O60": [1.19, 7.17, 6.72], "O62": [9.86, 10.81, 4.14], "O64": [4.64, 4.27, 9.05], "O66": [6.2, 6.92, 4.09], "O68": [1.73, 3.35, 1.29], "O71": [6.06, 3.59, 11.21], "Si78": [2.4, 0.83, 8.28], "Si81": [1.04, 8.03, 5.38], "Si83": [10.26, 9.29, 3.81], "Si87": [5.85, 6.18, 5.5], "Si89": [8.7, 7.74, 1.99], "Si102": [1.42, 5.97, 3.1], "Si103": [3.22, 3.64, 8.58], "In108": [2.88, 6.1, 6.72]}}, {"charge": "−1", "unpaired_electrons": 0, "lowest_of_the_charges_tried_at_fermi_levels": "above 1.81 eV", "formation_energy_in_r2scan_ev": 9.0, "correction_included_in_hse06_ev": 0.31, "bonds_of_the_added_In": "O at 1.97, O at 1.99, O at 2.01, O at 2.02 Å", "unpaired_electrons_tried_in_either_method": [0], "starts": {"HSE06": 1, "r²SCAN": 8}, "largest_force_ev_per_angstrom": 0.048, "relaxed_positions_of_atoms_that_moved_over_0.15_angstrom": {"O2": [6.4, 11.81, 7.36], "O4": [9.59, 1.9, 4.31], "O5": [2.93, 9.28, 10.26], "O9": [9.38, 8.69, 0.76], "O10": [10.94, 0.71, 6.18], "O16": [9.47, 6.38, 1.92], "O19": [4.41, 6.88, 6.08], "O21": [3.84, 11.26, 11.71], "O23": [1.27, 10.79, 11.57], "O24": [9.02, 8.55, 3.37], "O25": [0.77, 1.11, 8.51], "O28": [11.17, 8.86, 4.9], "O29": [9.45, 4.32, 3.47], "O31": [10.23, 0.25, 10.81], "O32": [7.13, 7.59, 1.84], "O37": [3.03, 9.61, 0.96], "O39": [10.47, 11.36, 7.98], "O41": [3.79, 9.43, 7.62], "O43": [10.74, 10.96, 0.54], "O44": [11.3, 9.33, 2.39], "O45": [2.84, 0.08, 9.68], "O46": [2.92, 4.3, 7.24], "O47": [3.33, 2.03, 8.2], "O49": [8.35, 0.72, 6.32], "O56": [2.56, 7.29, 8.7], "O59": [1.67, 7.4, 3.73], "O60": [1.0, 6.69, 6.15], "O62": [9.84, 10.94, 3.98], "O66": [6.19, 6.96, 4.2], "O70": [2.43, -0.13, 7.01], "Si74": [9.64, 11.09, 9.33], "Si75": [2.71, 10.11, 11.62], "Si77": [10.85, 9.38, 0.83], "Si78": [2.34, 0.78, 8.32], "Si81": [1.08, 7.93, 5.18], "Si82": [9.6, 0.61, 5.28], "Si83": [10.33, 9.44, 3.69], "Si86": [3.53, 8.51, 8.95], "Si89": [8.72, 7.8, 1.96], "Si93": [10.88, 1.05, 7.76], "Si95": [3.24, 10.04, 6.22], "Si99": [9.43, 3.44, 4.79], "Si103": [3.3, 3.6, 8.59], "In108": [2.74, 6.24, 7.0]}}, {"charge": "−2", "unpaired_electrons": 1, "carriers": "on or beside the defect", "formation_energy_in_r2scan_ev": 16.23, "correction_included_in_hse06_ev": 1.45, "bonds_of_the_added_In": "O at 2.03, O at 2.13, O at 2.14, O at 2.17 Å", "atoms_with_most_spin": [{"atom": "In108", "spin": 0.47}, {"atom": "O60", "spin": 0.13, "from_the_added_atom_angstrom": 2.1, "bonds": "Si at 1.56, In at 2.14 Å"}, {"atom": "O19", "spin": 0.12, "from_the_added_atom_angstrom": 2.2, "bonds": "Si at 1.55, In at 2.17 Å"}], "unpaired_electrons_tried_in_either_method": [1], "starts": {"HSE06": 1, "r²SCAN": 11}, "largest_force_ev_per_angstrom": 0.04, "relaxed_positions_of_atoms_that_moved_over_0.15_angstrom": {"O2": [6.42, 11.79, 7.33], "O3": [9.14, 4.79, 7.87], "O4": [9.66, 1.97, 4.32], "O5": [2.78, 9.14, 10.14], "O9": [9.38, 8.63, 0.71], "O10": [10.94, 0.62, 6.12], "O11": [7.01, 5.07, 9.07], "O13": [6.0, 2.14, 6.21], "O14": [11.54, 4.38, 8.58], "O15": [7.3, 6.16, 6.54], "O16": [9.51, 6.39, 1.96], "O17": [10.08, 2.28, 8.03], "O18": [7.97, 3.57, 5.5], "O19": [4.79, 6.92, 6.48], "O21": [3.87, 11.1, 11.59], "O23": [1.28, 10.79, 11.5], "O24": [8.96, 8.6, 3.31], "O25": [0.84, 0.97, 8.44], "O26": [10.65, 4.17, 1.31], "O27": [2.25, 3.72, 9.96], "O28": [11.05, 9.01, 4.89], "O29": [9.38, 4.43, 3.61], "O31": [10.27, 0.27, 10.74], "O32": [7.13, 7.53, 1.82], "O39": [10.53, 11.26, 7.94], "O40": [3.7, 2.65, 2.92], "O41": [3.66, 9.39, 7.52], "O43": [10.71, 10.9, 0.42], "O44": [11.25, 9.37, 2.34], "O45": [2.95, 0.0, 9.57], "O46": [2.57, 4.3, 7.36], "O47": [3.34, 2.07, 8.22], "O48": [2.87, 7.15, 0.06], "O49": [8.34, 0.74, 6.26], "O52": [1.93, 9.32, 5.52], "O53": [10.57, 3.83, 6.0], "O55": [4.27, 10.22, 4.88], "O56": [2.72, 7.06, 8.54], "O59": [1.5, 7.41, 3.83], "O60": [0.78, 6.98, 6.41], "O61": [5.77, 11.25, 9.81], "O62": [9.77, 11.04, 3.84], "O63": [0.05, 3.03, 11.19], "O66": [6.19, 7.01, 4.21], "O68": [1.67, 3.29, 1.38], "O69": [5.62, 4.66, 5.23], "O70": [2.61, -0.05, 6.89], "O71": [6.07, 3.6, 11.26], "O72": [4.1, 4.13, 0.83], "Si74": [9.69, 11.07, 9.3], "Si75": [2.68, 10.01, 11.48], "Si77": [10.84, 9.34, 0.78], "Si78": [2.44, 0.77, 8.25], "Si81": [0.95, 8.04, 5.28], "Si82": [9.6, 0.64, 5.22], "Si83": [10.27, 9.52, 3.62], "Si86": [3.48, 8.39, 8.82], "Si87": [5.91, 6.24, 5.65], "Si89": [8.71, 7.78, 1.94], "Si93": [10.94, 0.94, 7.71], "Si98": [0.21, 3.03, 0.74], "Si99": [9.44, 3.47, 4.88], "Si103": [3.18, 3.64, 8.62], "Si107": [11.29, 0.38, 0.05], "In108": [2.75, 6.18, 6.61]}}], "notes_on_the_results": {"warnings": ["HSE06 often shares a hole between two O in silica, as at five of our six sites of Al there, where spin resonance finds it on one."]}}